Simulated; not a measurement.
{"formula": "CsCdVBr6", "space_group": "C2", "property": "Bader charges", "method": {"name": "r²SCAN+U+rVV10 (U = 1 eV on V), with Bader's analysis of the density", "program": "our DFT code", "known_error": "In our tests on over 100 crystals, our DFT code's and VASP's mean charges of an element differed by 0.01 e in the median, and by about 0.3 e at most, in perchlorates, where our DFT code's match a calculation with all the electrons."}, "notes": ["A Bader charge is not an oxidation state: in a salt it's usually smaller, and in an alloy it also counts how the atoms share the space.", "Our own script averages the atoms' charges, and gives any maximum of the density on a bond between two like atoms of a non-metal or metalloid to those atoms.", "The remaining notes are on the crystal's structure and ground state.", "The crystal's structure is within 0.1 Å of space group P312.", "In our tests on five chlorides and bromides, the gap in r²SCAN with a U was up to 1.5 eV too narrow.", "r²SCAN+U+rVV10 can choose the wrong magnetic order, or give one to a crystal that really has none.", "With a U, an order of the d orbitals can distort a crystal far more than it really does."], "caution": "The crystal's structure or ground state is in some doubt; see the notes after the results.", "values": {"mean_charges_e": {"Cs": 0.88, "Cd": 1.09, "V": 1.66, "Br": -0.6}, "mean_basin_volumes_Å3": {"Cs": 39.6, "Cd": 16.9, "V": 10.3, "Br": 37.8}}, "structure": {"cell": {"a": 6.863, "b": 11.933, "c": 8.038, "beta": 90.23}, "sites": [["Cs", "2a", 0, 0, 0], ["Cd", "2b", 0, 0.3331, 0.5], ["V", "2b", 0, 0.6671, 0.5], ["Br", "4c", 0.1272, 0.5105, 0.6907], ["Br", "4c", 0.1647, 0.81, 0.6884], ["Br", "4c", 0.197, 0.1757, 0.6859]], "relaxed_in": "r²SCAN+U+rVV10 (U = 1 eV on V)", "starting_structure": "a calculated one from the Alexandria database"}, "ground_state": {"method": "r²SCAN+U+rVV10", "program": "our DFT code", "energy_above_hull_meV_per_atom": 63, "magnetic_order": "antiferromagnetic"}, "notes_on_the_results": {"notes": ["The basins leave out 11% of the cell, where the density is under 0.001 electrons per bohr³.", "The remaining notes are on the crystal's structure and ground state.", "The crystal's relaxation began in space group P312 with 9 atoms in the primitive cell, and didn't keep that symmetry."]}, "run_times": {"this_property": ["Our DFT code, r²SCAN+U+rVV10 single point with Bader charges (18 atoms, 72 k-points, spin-polarised): 2.1 min on 16 vCPUs (Intel Xeon)."]}}